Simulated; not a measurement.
{"formula": "MgFeCr4O8", "space_group": "Cm", "property": "infrared spectrum", "method": {"name": "r²SCAN+U (U = 2.5 eV on Fe and 1 eV on Cr), from the harmonic vibrations at Γ and the Born charges, with those charges from Berry phases, and with the electronic permittivity in HSE06", "program": "dft", "known_error": "In our tests of r²SCAN on 200 measured infrared and Raman lines of 41 crystals, half of the frequencies were within 1.6% and nine in ten within 7%, soft ones worst, but no intensity was compared with a measurement; none of those tests was on a magnet."}, "notes": ["In our tests HSE06's electronic permittivity was 5% below the measured one in MnO, and 7 to 25% below PBEsol+U's in four oxides.", "By symmetry, the optical modes are 23A′ + 16A″, seen in both Raman and infrared spectra.", "Only a few kinds of bond are examined in naming a mode's motion, so it may also stretch others.", "The lines are at their harmonic, transverse frequencies. Stability away from Γ wasn't calculated. Intensities are areas, averaged over directions and for a mole of the formula as it's written. A relative one has the largest as 100. Brackets give the direction of the field that is absorbed. Only the main shares of the kinetic energy are given.", "The remaining notes are on the crystal's structure and ground state.", "In our tests on oxides, the gap in r²SCAN with a U missed measured ones by 0.5 eV on average, and was about as often too wide as too narrow.", "r²SCAN+U can choose the wrong magnetic order, or give one to a crystal that really has none.", "With a U, an order of the d orbitals can distort a crystal far more than it really does."], "caution": "Some of these results are doubtful; see the notes after them.", "values": {"infrared_active_lines": 39, "strongest_line_cm-1": 463, "its_intensity_km_per_mol": 1903, "total_intensity_km_per_mol": 10181, "highest_polar_longitudinal_frequency_cm-1": 726, "lines": [{"frequency_cm-1": 154, "symmetry": "A″ (∥ b)", "relative_intensity": 10, "raman_active": true, "kinetic_energy": "Fe 76%"}, {"frequency_cm-1": 157, "symmetry": "A′ (⊥ b)", "relative_intensity": 10, "raman_active": true, "kinetic_energy": "Fe 74%"}, {"frequency_cm-1": 203, "symmetry": "A″ (∥ b)", "relative_intensity": 0, "raman_active": true, "kinetic_energy": "Cr 78%, O 22%"}, {"frequency_cm-1": 204, "symmetry": "A′ (⊥ b)", "relative_intensity": 0, "raman_active": true, "kinetic_energy": "Cr 76%, O 22%"}, {"frequency_cm-1": 207, "symmetry": "A′ (⊥ b)", "relative_intensity": 2, "raman_active": true, "kinetic_energy": "Fe 64%, Cr 22%"}, {"frequency_cm-1": 208, "symmetry": "A″ (∥ b)", "relative_intensity": 0, "raman_active": true, "kinetic_energy": "Cr 79%, O 21%"}, {"frequency_cm-1": 270, "symmetry": "A″ (∥ b)", "relative_intensity": 0, "raman_active": true, "kinetic_energy": "Mg 47%, Cr 31%, O 18%"}, {"frequency_cm-1": 270, "symmetry": "A′ (⊥ b)", "relative_intensity": 0, "raman_active": true, "kinetic_energy": "Mg 49%, Cr 27%, O 19%"}, {"frequency_cm-1": 275, "symmetry": "A′ (⊥ b)", "relative_intensity": 0, "raman_active": true, "kinetic_energy": "Mg 46%, Cr 27%, O 19%"}, {"frequency_cm-1": 312, "symmetry": "A″ (∥ b)", "relative_intensity": 0, "raman_active": true, "kinetic_energy": "Cr 91%"}, {"frequency_cm-1": 315, "symmetry": "A′ (⊥ b)", "relative_intensity": 0, "raman_active": true, "kinetic_energy": "Cr 91%"}, {"frequency_cm-1": 393, "symmetry": "A′ (⊥ b)", "relative_intensity": 21, "raman_active": true, "kinetic_energy": "Cr 55%, Mg 26%"}, {"frequency_cm-1": 395, "symmetry": "A″ (∥ b)", "relative_intensity": 31, "raman_active": true, "kinetic_energy": "Cr 56%, Mg 24%, O 16%"}, {"frequency_cm-1": 405, "symmetry": "A′ (⊥ b)", "relative_intensity": 14, "raman_active": true, "kinetic_energy": "Cr 57%, Mg 28%"}, {"frequency_cm-1": 422, "symmetry": "A″ (∥ b)", "relative_intensity": 0, "raman_active": true, "kinetic_energy": "O 100%"}, {"frequency_cm-1": 422, "symmetry": "A′ (⊥ b)", "relative_intensity": 0, "raman_active": true, "kinetic_energy": "O 100%"}, {"frequency_cm-1": 423, "symmetry": "A″ (∥ b)", "relative_intensity": 0, "raman_active": true, "kinetic_energy": "O 100%"}, {"frequency_cm-1": 444, "symmetry": "A′ (⊥ b)", "relative_intensity": 8, "raman_active": true, "kinetic_energy": "O 77%, Cr 23%"}, {"frequency_cm-1": 445, "symmetry": "A″ (∥ b)", "relative_intensity": 0, "raman_active": true, "kinetic_energy": "O 100%"}, {"frequency_cm-1": 447, "symmetry": "A′ (⊥ b)", "relative_intensity": 0, "raman_active": true, "kinetic_energy": "O 99%"}, {"frequency_cm-1": 448, "symmetry": "A″ (∥ b)", "relative_intensity": 5, "raman_active": true, "kinetic_energy": "O 78%, Cr 22%"}, {"frequency_cm-1": 452, "symmetry": "A″ (∥ b)", "relative_intensity": 3, "raman_active": true, "kinetic_energy": "O 78%, Cr 22%"}, {"frequency_cm-1": 463, "symmetry": "A′ (⊥ b)", "relative_intensity": 100, "raman_active": true, "kinetic_energy": "O 60%, Cr 38%"}, {"frequency_cm-1": 464, "symmetry": "A″ (∥ b)", "relative_intensity": 93, "raman_active": true, "kinetic_energy": "O 65%, Cr 32%"}, {"frequency_cm-1": 465, "symmetry": "A′ (⊥ b)", "relative_intensity": 99, "raman_active": true, "kinetic_energy": "O 61%, Cr 39%"}, {"frequency_cm-1": 473, "symmetry": "A′ (⊥ b)", "relative_intensity": 14, "raman_active": true, "kinetic_energy": "Cr 77%, O 22%"}, {"frequency_cm-1": 481, "symmetry": "A″ (∥ b)", "relative_intensity": 5, "raman_active": true, "kinetic_energy": "O 96%"}, {"frequency_cm-1": 482, "symmetry": "A′ (⊥ b)", "relative_intensity": 3, "raman_active": true, "kinetic_energy": "O 90%"}, {"frequency_cm-1": 508, "symmetry": "A′ (⊥ b)", "relative_intensity": 2, "raman_active": true, "kinetic_energy": "O 87%"}, {"frequency_cm-1": 509, "symmetry": "A″ (∥ b)", "relative_intensity": 2, "raman_active": true, "kinetic_energy": "O 86%"}, {"frequency_cm-1": 531, "symmetry": "A′ (⊥ b)", "relative_intensity": 0, "raman_active": true, "kinetic_energy": "O 88%"}, {"frequency_cm-1": 592, "symmetry": "A′ (⊥ b)", "relative_intensity": 28, "raman_active": true, "kinetic_energy": "O 85%"}, {"frequency_cm-1": 598, "symmetry": "A″ (∥ b)", "relative_intensity": 17, "raman_active": true, "kinetic_energy": "O 91%"}, {"frequency_cm-1": 601, "symmetry": "A′ (⊥ b)", "relative_intensity": 4, "raman_active": true, "kinetic_energy": "O 94%"}, {"frequency_cm-1": 604, "symmetry": "A′ (⊥ b)", "relative_intensity": 8, "raman_active": true, "kinetic_energy": "O 91%", "motion": "stretches Mg–O"}, {"frequency_cm-1": 609, "symmetry": "A″ (∥ b)", "relative_intensity": 21, "raman_active": true, "kinetic_energy": "O 84%", "motion": "stretches Mg–O"}, {"frequency_cm-1": 614, "symmetry": "A′ (⊥ b)", "relative_intensity": 35, "raman_active": true, "kinetic_energy": "O 79%, Cr 16%", "motion": "stretches Mg–O"}, {"frequency_cm-1": 635, "symmetry": "A′ (⊥ b)", "relative_intensity": 0, "raman_active": true, "kinetic_energy": "O 96%"}, {"frequency_cm-1": 683, "symmetry": "A′ (⊥ b)", "relative_intensity": 0, "raman_active": true, "kinetic_energy": "O 100%", "motion": "stretches Fe–O"}]}, "structure": {"cell": {"a": 10.237, "b": 5.92, "c": 5.873, "beta": 124.46}, "sites": [["Mg", "2a", 0, 0, 0], ["Fe", "2a", 0.2491, 0, 0.7506], ["Cr", "2a", 0.6253, 0, 0.3752], ["Cr", "2a", 0.6247, 0, 0.8755], ["Cr", "4b", 0.3741, 0.2502, 0.3749], ["O", "2a", 0.3888, 0, 0.1626], ["O", "2a", 0.3892, 0, 0.616], ["O", "2a", 0.8613, 0, 0.1341], ["O", "2a", 0.8624, 0, 0.5922], ["O", "4b", 0.1098, 0.2729, 0.611], ["O", "4b", 0.137, 0.2706, 0.1373]], "relaxed_in": "r²SCAN+U (U = 2.5 eV on Fe and 1 eV on Cr)", "starting_structure": "a calculated one from the Materials Project"}, "ground_state": {"method": "r²SCAN+U", "program": "dft", "energy_above_hull_meV_per_atom": 2, "magnetic_order": "ferrimagnetic", "kind_of_order_is_decided_in_this_method": false}, "notes_on_the_results": {"notes": ["The second strongest line, at 465 cm⁻¹, is 99% as strong as the strongest, so a small error could make them change places.", "The Born charges, as means over directions and each element's atoms, are 2.23 for Mg, 2.83 for Fe, 3.05 for Cr and −2.16 for O. A line's dipole needn't follow from the mean Born charges, since their principal values run from 2.29 to 4.36 for Cr. A flat surface's strongest phonon polariton, at which the permittivity is −1, lies at 695 cm⁻¹, and most of its motion is that of lines of higher frequency than the one at 463 cm⁻¹.", "The remaining notes are on the crystal's structure and ground state.", "The crystal's structure is within 0.1 Å of space group F-43m.", "The crystal's relaxation began in space group F-43m with 14 atoms in the primitive cell, and didn't keep that symmetry.", "The magnetic order is undecided, since the lowest states are too close to rank with confidence.", "The gap depends on the order: in r²SCAN+U and on the same k-points, another state, with opposed spins and no net moment, has a gap that is 0.25 eV wider.", "The magnetic order is in doubt, since the runs that ranked the orders may have filled the orbitals differently."]}, "run_times": {"this_property": ["r²SCAN+U finite-difference Γ-point phonons with their ground state (14 atoms, 5×5×5 k-mesh, spin-polarised): 2.8 min on one H100 GPU.", "r²SCAN+U single point with Berry-phase polarisation, 37 runs (14 atoms, 5×5×5 k-mesh, spin-polarised): 50 s to 7.1 min each on 4 vCPUs, summing to 98 min.", "r²SCAN+U single point with Berry-phase polarisation, 14 runs (14 atoms, 5×5×5 k-mesh, spin-polarised): 34 s to 1.9 min each on 16 vCPUs, summing to 13 min.", "HSE06 single point (14 atoms, 3×3×3 k-mesh, spin-polarised): 66 s on 16 vCPUs (AMD EPYC).", "HSE06 DFPT permittivity and Born charges with their ground state (14 atoms, 3×3×3 k-mesh, spin-polarised): 9.2 min on 16 vCPUs (AMD EPYC).", "Together these used 13 vCPU-hours and 2.8 min of an H100."]}}